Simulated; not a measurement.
{"formula": "Pt2B", "space_group": "P6_3/mmc", "property": "relaxed structure and ground state", "method": {"name": "PBEsol", "program": "dft", "in_general": "The crystal is relaxed with density functional theory in a plane-wave PAW code, using PBEsol, a GGA functional, with spin. DFT starts from a learned potential's guess (PET-MAD or PET-OMat) where that lies near the starting structure, and from the starting structure too where the guess goes far. A few collinear magnetic orders are tried wherever a moment survives, and the relaxation keeps the starting symmetry unless such an order lowers it. All this is at 0 K, for perfectly ordered crystals, without zero-point energy, spin–orbit coupling, a Hubbard U or long-range dispersion forces."}, "values": {"volume_Å3_per_atom": 12.55, "density_g_per_cm3": 17.69, "formation_energy_eV_per_atom": -0.202, "band_gap_eV": 0.0, "magnetic_order": "none"}, "structure": {"cell": {"a": 2.899, "c": 10.342}, "sites": [["Pt", "4f", "1/3", "2/3", 0.6154], ["B", "2c", "1/3", "2/3", 0.25]], "relaxed_in": "PBEsol", "starting_structure": "a calculated one from the Materials Project", "before_relaxation": {"space_group": "P6_3/mmc", "cell": {"a": 2.928, "c": 10.357}, "sites": [["Pt", "4f", "1/3", "2/3", 0.6162], ["B", "2c", "1/3", "2/3", 0.25]]}}, "notes_on_the_results": {"notes": ["Relaxed Pt₂B: space group P6_3/mmc, 6 atoms in the primitive cell, 12.55 Å³ per atom, 17.69 g/cm³", "Neighbours: Pt has 3 B at 2.18 Å and 10 Pt (1 at 2.78, 6 at 2.90 and 3 at 2.92 Å). B has 6 Pt at 2.18 Å [BPt₆ trigonal prism].", "Formation energy: −0.202 eV per atom, from fcc Pt (space group Fm-3m) and α-rhombohedral B (space group R-3m).", "Magnetism: no moments. No lower state came from starting with parallel spins.", "Band gap (PBEsol): none, so it is a metal. The density of states at the Fermi level, averaged over about 0.1 eV, is 0.61 per eV per atom."], "on_the_method": {"caveats": ["This is the hexagonal structure that was first published. A later study finds Pt₂B to be monoclinic."]}}, "run_times": {"this_calculation": ["PBEsol single point, 5 runs (6 atoms): from 4 s (576 k-points, light settings) to 6 s (1,445 k-points) on 4 vCPUs, summing to 27 s.", "PBEsol relaxation (6 atoms, 676 k-points, 6 steps): 11 s on 4 vCPUs (AMD EPYC).", "PBEsol single point with band energies (6 atoms, 784 k-points, bands at 248 k-points): 12 s on 4 vCPUs (AMD EPYC).", "Together these used 3.3 vCPU-minutes."]}}